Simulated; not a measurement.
{"material": "amorphous TiO₂", "defect": "interstitial Pt", "method": "These results are calculated by density functional theory, in the hybrid HSE06 unless a key names another functional. The film is modelled by 6 periodic cells, with no surface, which were chosen from 8 for a low energy and a wide gap. First the learned potential PET-MAD-S 1.6 quenched them from the melt at about 50 K/ps, with springs to keep hot anions from pairing. r²SCAN then aged each by keeping whichever of over 100 local disturbances lowered it, and r²SCAN+rVV10 relaxed it to zero stress. Plain r²SCAN then relaxed its atoms once more. Each site is a random hollow of a cell. The film only relaxes about the defect, and isn't melted or annealed with it, so an impurity that was there during growth may be bonded otherwise. The search can move the defect by a bond or more, and to another place at each charge. Our plane-wave PAW DFT code relaxed each charge at fixed volume and spin, first in r²SCAN (500 eV) from distorted starts and from the neighbouring charges' structures, and then in HSE06 (450 eV) from the best of those, and at some sites also from the bond that two holes make in the cell with nothing added, at Γ. Spin–orbit coupling and zero-point motion are left out. Charged cells have Kumagai and Oba's correction, and vertical levels that of Gake et al., both in our own code, with the film's dielectric constants from perturbation theory in r²SCAN, at Γ in one to three of its cells. A carrier that is trapped away from the defect gets a point charge of its own, even in a neutral cell. Where such a neutral has one pair and no spin, the defect's point charge is shifted by the dipole of the ions' moves. With a distant carrier the correction is rough, and can be off by more than the error stated below.", "known_error": "In our tests, mostly on vacancies, H and main-group guests in oxides and nitrides, a site's thermodynamic level in HSE06 moved by 0.05 eV in VASP at the same structures (root mean square), by 0.2 in a cell four times as large, and by 0.2 with 60% more starts, which moved a mean of six sites by 0.1. Most hardly moved, and a few by 1 eV or more. Those starts moved HSE06's vertical levels by 0.4 eV, and formation energies in both HSE06 and r²SCAN by 0.2, apart from two sites in Si₃N₄. Where we compared them, HSE06's gaps of such cells lay from about 1.5 eV under measured ones (SiO₂ and AlN) to about 1 over (Nb₂O₅), so whether a level near an edge is in a real film's gap isn't settled.", "check_against_measurements": "In HSE06, eleven vertical levels in amorphous oxides were 0.9 eV from measured absorption, photoemission and detrapping energies (root mean square), which misses our bar of 0.6, though an absorption also has the attraction that these leave out. The error in a change was 1.2 eV, against 2.1 for predicting none. HSE06's thermodynamic levels in two silicate glasses failed against redox potentials in melts: under 80% of pairs were in order, and changes were worse than predicting none. A melt compensates each charge and these cells don't, and the errors follow the defect's charge, by about 1 eV for each unit.", "definitions": "A level is the Fermi level at which two relaxed charges are equal in energy, whatever barrier lies between them. A vertical level keeps the atoms of its first charge, and has no attraction between electron and hole. Each method's edges are its own highest filled and lowest empty levels of the same cell with nothing added. They can be tail states, and they and the film's own traps can lie on the miscoordinated atoms that a fast quench leaves. U is the level at which a charge gains an electron less that at which it loses one. It is given only at sites where every carrier is on or beside the defect, and the spin on the Pt changes in both steps with no bond between anions made or broken, so its mean needn't be the difference of the mean levels. A carrier counts as spread if under about half of it lies in a sphere of 15 atoms' volume. So small a cell can't hold a shallow, hydrogen-like state. A state with no unpaired electron is spin-restricted. Some vertical levels' final states were also tried with two unpaired electrons, of parallel or opposed spins, and the lowest that is on or beside the defect counts. Each method has its own state of each charge, which is the lowest that it found before any correction, except that one with a spread carrier has to be 0.7 eV lower to count, and one with a carrier trapped elsewhere 0.5 eV. Charges that weren't tried can be lower, as the film itself can trap further carriers. A bond is any contact within 0.45 Å of the covalent radii's sum that no third atom bridges at over 80°. But two cations, or two anions, that have two N or O neighbours in common count as bonded only if they share a filled orbital near the gap. Formation energies have the Fermi level at the method's own valence edge, and exchange atoms with fcc Pt. They leave out what the glass itself gained, where undoing the defect shows a gain. If the Pt held all the change, its formal valence would be the charge. An atom's spin or share is that in its Voronoi cell. Where a state lists contacts between the film's cations, two that have an N or O neighbour in common appear only if they share a filled orbital near the gap. A real bond can be missing from that list.", "charges_tried": ["+4", "+3", "+2", "+1", "0", "−1"], "site": "2 of 6", "place_angstrom": [0.85, 3.9, 7.35], "the_host_cells_atoms_by_number_of_bonds_in_r2scan": {"O": {"2": 16, "3": 46, "4": 10}, "Ti": {"5": 8, "6": 26, "7": 2}}, "structure_before_relaxing_made_from_the_r2scan_host": {"lattice_angstrom": [[10.793, -0.065, -0.27], [-0.067, 10.968, -0.284], [-0.276, -0.288, 10.715]], "positions_angstrom": {"O1": [7.68, 6.9, 1.8], "O2": [7.91, 8.21, 5.47], "O3": [10.62, 1.47, -0.19], "O4": [2.48, 8.18, 9.56], "O5": [7.06, 0.1, 5.81], "O6": [9.34, 9.24, 10.44], "O7": [0.48, 2.34, 2.52], "O8": [8.64, 2.74, 4.87], "O9": [9.69, 10.28, 5.7], "O10": [10.11, 0.92, 4.14], "O11": [2.57, 9.88, 7.36], "O12": [8.84, 8.46, 7.78], "O13": [8.07, 4.98, 10.7], "O14": [4.33, 8.24, 6.93], "O15": [4.32, 9.82, 9.29], "O16": [4.97, 2.05, 4.67], "O17": [9.86, 8.01, 3.84], "O18": [8.25, 10.81, 8.24], "O19": [2.88, 0.3, 4.16], "O20": [3.62, 3.24, 7.32], "O21": [2.43, 6.11, 8.13], "O22": [8.29, 9.58, 2.93], "O23": [10.29, 6.23, 5.7], "O24": [3.7, 8.66, 4.06], "O25": [3.19, 6.56, 1.28], "O26": [7.42, 1.4, 3.32], "O27": [0.3, 3.58, 5.52], "O28": [8.16, 3.48, 1.76], "O29": [2.38, 2.29, 10.95], "O30": [8.43, 4.74, 6.47], "O31": [6.6, 2.62, 6.76], "O32": [1.12, 6.57, 0.01], "O33": [5.7, 4.17, 8.3], "O34": [7.05, 7.51, 9.61], "O35": [1.03, 5.68, 3.93], "O36": [1.36, 1.11, 6.26], "O37": [6.39, 9.19, 7.71], "O38": [5.96, 7.65, 3.84], "O39": [5.81, 10.2, 2.46], "O40": [5.01, 2.38, 9.98], "O41": [9.69, 2.17, 7.36], "O42": [9.18, 0.67, 1.75], "O43": [7.97, 2.4, 9.58], "O44": [7.0, 10.34, -0.1], "O45": [4.77, 6.48, 9.31], "O46": [5.75, 0.61, 8.55], "O47": [2.72, 3.16, 4.46], "O48": [0.59, 8.34, 7.14], "O49": [8.39, 5.83, 3.86], "O50": [1.73, 4.38, 1.92], "O51": [5.93, 4.85, 0.42], "O52": [4.22, 0.58, 0.74], "O53": [0.42, 10.17, 2.49], "O54": [2.4, 7.18, 5.72], "O55": [1.58, -0.3, 0.36], "O56": [0.13, 0.1, 8.54], "O57": [4.55, 3.57, 2.22], "O58": [5.46, 7.79, 1.02], "O59": [10.3, 5.99, 1.4], "O60": [1.02, 9.45, 4.84], "O61": [9.71, 6.04, 8.53], "O62": [3.93, 5.65, 4.1], "O63": [3.25, 9.34, 1.69], "O64": [4.84, 5.87, 6.65], "O65": [3.21, 4.57, 9.9], "O66": [4.19, 0.79, 6.79], "O67": [9.92, 4.03, 3.16], "O68": [1.45, 7.81, 3.03], "O69": [10.62, 3.69, 10.07], "O70": [6.11, 4.32, 4.86], "O71": [7.11, 6.44, 7.26], "O72": [6.73, 1.64, 0.95], "Ti73": [6.8, 1.71, 5.08], "Ti74": [9.37, 1.26, 8.88], "Ti75": [3.12, 1.49, 5.43], "Ti76": [2.88, 6.72, -0.52], "Ti77": [1.0, 2.9, 0.78], "Ti78": [0.69, 7.38, 4.84], "Ti79": [9.46, 4.66, 4.98], "Ti80": [4.55, 10.14, 7.52], "Ti81": [5.34, 11.38, 10.14], "Ti82": [0.75, 10.3, 6.89], "Ti83": [3.88, 4.9, 8.06], "Ti84": [4.17, 7.09, 5.09], "Ti85": [10.0, 9.93, 3.7], "Ti86": [7.85, 7.73, 3.62], "Ti87": [5.73, 7.37, 8.01], "Ti88": [4.15, 3.65, 0.41], "Ti89": [9.19, 2.19, 3.0], "Ti90": [4.51, 3.84, 3.96], "Ti91": [1.5, 6.31, 1.97], "Ti92": [8.02, 9.75, 6.44], "Ti93": [6.54, 4.63, 6.6], "Ti94": [3.15, 10.07, -0.01], "Ti95": [9.02, 6.75, 7.08], "Ti96": [10.62, 10.78, 0.53], "Ti97": [1.13, 3.84, 3.64], "Ti98": [7.22, 3.37, 0.14], "Ti99": [9.9, 5.3, 10.18], "Ti100": [4.94, 8.68, 2.54], "Ti101": [7.38, 0.04, 2.01], "Ti102": [5.18, 2.3, 7.91], "Ti103": [2.29, 7.95, 7.55], "Ti104": [6.54, 6.63, 0.21], "Ti105": [10.45, 1.89, 5.76], "Ti106": [2.18, 9.62, 3.31], "Ti107": [7.88, 9.18, 9.34], "Ti108": [8.73, 5.3, 2.02], "Pt109": [0.85, 3.9, 7.35]}}, "gap_in_hse06_ev": 4.27, "gap_in_r2scan_ev": 3.01, "levels": [{"charges": "+4/+3", "above_valence_edge_in_hse06_ev": 0.83, "below_conduction_edge_in_hse06_ev": 3.44, "above_valence_edge_in_r2scan_ev": 0.29}, {"charges": "+3/+2", "above_valence_edge_in_hse06_ev": 1.52, "below_conduction_edge_in_hse06_ev": 2.75, "above_valence_edge_in_r2scan_ev": 0.82}, {"charges": "+2/+1", "above_valence_edge_in_hse06_ev": 3.67, "below_conduction_edge_in_hse06_ev": 0.6, "above_valence_edge_in_r2scan_ev": 2.74}, {"charges": "+1/0", "above_valence_edge_in_hse06_ev": 2.77, "below_conduction_edge_in_hse06_ev": 1.5, "above_valence_edge_in_r2scan_ev": 1.83}, {"charges": "0/−1", "above_valence_edge_in_hse06_ev": 3.57, "below_conduction_edge_in_hse06_ev": 0.7, "above_valence_edge_in_r2scan_ev": 2.84, "notes_on_hse06": ["Here a carrier lies mainly on the film's atoms beyond the defect's first neighbours at charge −1, in a trap that the film has anyway or that the defect made."]}, {"charges": "+2/0", "above_valence_edge_in_hse06_ev": 3.22, "below_conduction_edge_in_hse06_ev": 1.05, "above_valence_edge_in_r2scan_ev": 2.29}], "vertical_levels": [{"from_charge": "+4", "to_charge": "+3", "above_valence_edge_in_hse06_ev": 2.57, "below_conduction_edge_in_hse06_ev": 1.7}, {"from_charge": "+3", "to_charge": "+4", "above_valence_edge_in_hse06_ev": -0.06, "below_conduction_edge_in_hse06_ev": 4.33, "notes_on_hse06": ["Here it lies within the valence band."]}, {"from_charge": "+3", "to_charge": "+2", "above_valence_edge_in_hse06_ev": 2.59, "below_conduction_edge_in_hse06_ev": 1.68}, {"from_charge": "+2", "to_charge": "+3", "above_valence_edge_in_hse06_ev": 0.46, "below_conduction_edge_in_hse06_ev": 3.81}, {"from_charge": "+1", "to_charge": "+2", "above_valence_edge_in_hse06_ev": 0.71, "below_conduction_edge_in_hse06_ev": 3.56}, {"from_charge": "+1", "to_charge": "0", "above_valence_edge_in_hse06_ev": 3.49, "below_conduction_edge_in_hse06_ev": 0.78}, {"from_charge": "0", "to_charge": "+1", "above_valence_edge_in_hse06_ev": 2.03, "below_conduction_edge_in_hse06_ev": 2.24}], "u_by_charge_in_hse06_ev": {"+3": 0.69, "+2": 2.15, "+1": -0.9}, "states_in_hse06": [{"charge": "+4", "unpaired_electrons": 0, "carriers": "on or beside the defect", "lowest_of_the_charges_tried_at_fermi_levels": "below 0.83 eV", "formation_energy_in_r2scan_ev": -3.36, "correction_included_in_hse06_ev": 1.97, "bonds_of_the_added_Pt": "O at 1.84, O at 1.98, O at 2.02, O at 2.04, O at 2.08 Å", "other_minima": [{"uncorrected_energy_over_this_in_hse06_ev": -0.35, "unpaired_electrons": 0, "carriers": "some trapped elsewhere in the film"}, {"uncorrected_energy_over_this_in_hse06_ev": 0.01, "unpaired_electrons": 2}], "unpaired_electrons_tried_in_either_method": [0, 2, 4], "starts": {"HSE06": 3, "r²SCAN": 35}, "largest_force_ev_per_angstrom": 0.017, "relaxed_positions_of_atoms_that_moved_over_0.15_angstrom": {"O1": [7.83, 6.93, 1.83], "O2": [8.04, 7.99, 5.64], "O12": [8.81, 8.24, 7.97], "O13": [8.2, 5.06, 10.68], "O15": [4.23, 9.99, 9.27], "O17": [9.93, 7.97, 3.97], "O19": [2.85, 0.31, 3.88], "O20": [2.42, 4.09, 7.15], "O21": [2.07, 6.22, 8.25], "O22": [8.31, 9.52, 3.09], "O23": [10.45, 6.1, 5.78], "O27": [0.22, 3.72, 5.81], "O30": [8.29, 4.87, 6.31], "O31": [6.85, 2.7, 6.67], "O33": [5.27, 3.96, 7.97], "O34": [6.84, 7.56, 9.67], "O43": [7.6, 2.57, 9.46], "O45": [4.47, 6.57, 9.12], "O59": [10.41, 5.89, 1.35], "O61": [10.09, 5.68, 8.16], "O66": [4.15, 0.4, 6.4], "O67": [10.04, 3.93, 3.18], "O71": [7.05, 6.29, 7.52], "Ti74": [9.66, 0.96, 8.76], "Ti75": [3.17, 1.35, 5.23], "Ti78": [0.77, 7.36, 4.68], "Ti79": [9.36, 4.56, 4.92], "Ti82": [0.82, 10.26, 6.75], "Ti83": [3.79, 5.05, 8.07], "Ti93": [6.42, 4.67, 6.48], "Ti95": [8.84, 6.76, 7.01], "Ti97": [1.21, 3.8, 3.49], "Ti98": [7.12, 3.41, 0.35], "Ti99": [9.99, 5.27, 10.06], "Ti102": [6.21, 2.35, 8.35], "Ti103": [2.28, 8.08, 7.63], "Ti104": [6.71, 6.67, 0.37], "Pt109": [0.85, 5.04, 7.23]}}, {"charge": "+3", "unpaired_electrons": 1, "carriers": "on or beside the defect", "lowest_of_the_charges_tried_at_fermi_levels": "above 0.83 eV and below 1.52 eV", "formation_energy_in_r2scan_ev": -3.08, "correction_included_in_hse06_ev": 1.34, "bonds_of_the_added_Pt": "O at 1.86, O at 2.01, O at 2.01, O at 2.06 Å", "atoms_with_most_spin": [{"atom": "Pt109", "spin": 0.56}, {"atom": "O20", "spin": 0.38, "from_the_added_atom_angstrom": 1.9, "bonds": "Pt at 1.86, Ti at 1.92 Å"}], "unpaired_electrons_tried_in_either_method": [1, 3], "starts": {"HSE06": 2, "r²SCAN": 25}, "largest_force_ev_per_angstrom": 0.02, "relaxed_positions_of_atoms_that_moved_over_0.15_angstrom": {"O17": [9.9, 7.98, 4.04], "O19": [2.84, 0.32, 3.86], "O20": [2.72, 3.79, 7.22], "O21": [2.21, 6.11, 8.1], "O23": [10.54, 5.99, 5.87], "O28": [8.08, 3.51, 1.95], "O30": [8.38, 4.86, 6.39], "O31": [6.9, 2.72, 6.71], "O33": [5.48, 4.05, 8.1], "O40": [5.07, 2.45, 10.14], "O43": [7.62, 2.55, 9.54], "O45": [4.57, 6.53, 9.17], "O46": [5.59, 0.71, 8.48], "O66": [4.12, 0.3, 6.36], "Ti74": [9.68, 1.0, 8.76], "Ti75": [3.19, 1.33, 5.23], "Ti82": [0.82, 10.23, 6.75], "Ti98": [7.09, 3.46, 0.4], "Ti102": [6.27, 2.36, 8.39], "Ti104": [6.66, 6.67, 0.37], "Pt109": [1.23, 4.84, 6.89]}}, {"charge": "+2", "unpaired_electrons": 0, "carriers": "on or beside the defect", "lowest_of_the_charges_tried_at_fermi_levels": "above 1.52 eV and below 3.22 eV", "formation_energy_in_r2scan_ev": -2.26, "correction_included_in_hse06_ev": 0.79, "bonds_of_the_added_Pt": "O at 2.00, O at 2.02, O at 2.03, O at 2.11 Å", "unpaired_electrons_tried_in_either_method": [0, 2], "starts": {"HSE06": 1, "r²SCAN": 25}, "largest_force_ev_per_angstrom": 0.028, "relaxed_positions_of_atoms_that_moved_over_0.15_angstrom": {"O17": [9.9, 7.98, 4.03], "O19": [2.83, 0.33, 3.92], "O20": [2.89, 3.63, 7.14], "O21": [2.25, 6.11, 8.08], "O23": [10.53, 6.0, 5.86], "O28": [8.07, 3.52, 1.95], "O30": [8.38, 4.87, 6.37], "O31": [6.9, 2.72, 6.72], "O33": [5.49, 4.08, 8.11], "O40": [5.06, 2.45, 10.15], "O43": [7.61, 2.56, 9.54], "O45": [4.63, 6.54, 9.27], "O46": [5.58, 0.72, 8.5], "O66": [4.12, 0.31, 6.39], "O71": [7.06, 6.39, 7.4], "Ti74": [9.67, 0.99, 8.76], "Ti75": [3.18, 1.35, 5.28], "Ti82": [0.8, 10.22, 6.76], "Ti98": [7.09, 3.48, 0.4], "Ti102": [6.25, 2.39, 8.39], "Ti104": [6.61, 6.69, 0.34], "Pt109": [1.29, 4.83, 6.83]}}, {"charge": "+1", "unpaired_electrons": 1, "carriers": "on or beside the defect", "formation_energy_in_r2scan_ev": 0.48, "correction_included_in_hse06_ev": 0.38, "bonds_of_the_added_Pt": "O at 2.00, O at 2.04 Å", "atoms_with_most_spin": [{"atom": "Pt109", "spin": 0.79}], "unpaired_electrons_tried_in_either_method": [1, 3], "starts": {"HSE06": 1, "r²SCAN": 20}, "largest_force_ev_per_angstrom": 0.044, "relaxed_positions_of_atoms_that_moved_over_0.15_angstrom": {"O11": [2.5, 9.88, 7.53], "O19": [2.81, 0.31, 3.95], "O20": [3.82, 3.08, 7.44], "O33": [5.78, 4.31, 8.36], "O46": [5.51, 0.66, 8.5], "O48": [0.54, 8.41, 7.31], "O66": [4.12, 0.26, 6.39], "Ti75": [3.19, 1.33, 5.31], "Ti78": [0.67, 7.36, 4.68], "Ti84": [3.99, 7.11, 5.17], "Ti102": [5.39, 2.48, 8.08], "Ti103": [2.21, 8.03, 7.67], "Pt109": [1.42, 4.74, 6.98]}}, {"charge": "0", "unpaired_electrons": 0, "carriers": "on or beside the defect", "lowest_of_the_charges_tried_at_fermi_levels": "above 3.22 eV and below 3.57 eV", "formation_energy_in_r2scan_ev": 2.31, "bonds_of_the_added_Pt": "O at 1.98, O at 2.06 Å", "unpaired_electrons_tried_in_either_method": [0, 2], "starts": {"HSE06": 1, "r²SCAN": 16}, "largest_force_ev_per_angstrom": 0.043, "relaxed_positions_of_atoms_that_moved_over_0.15_angstrom": {"O11": [2.49, 9.88, 7.54], "O19": [2.82, 0.32, 3.99], "O20": [3.88, 2.94, 7.33], "O27": [0.39, 3.67, 5.64], "O38": [6.06, 7.73, 3.75], "O46": [5.52, 0.64, 8.51], "O48": [0.53, 8.42, 7.33], "O54": [2.25, 7.25, 5.77], "O66": [4.15, 0.21, 6.37], "Ti75": [3.24, 1.35, 5.37], "Ti78": [0.66, 7.36, 4.67], "Ti84": [3.96, 7.09, 5.18], "Ti102": [5.42, 2.46, 8.06], "Ti103": [2.18, 8.01, 7.68], "Pt109": [1.45, 4.73, 7.04]}}, {"charge": "−1", "unpaired_electrons": 1, "carriers": "some trapped elsewhere in the film", "lowest_of_the_charges_tried_at_fermi_levels": "above 3.57 eV", "formation_energy_in_r2scan_ev": 5.15, "correction_included_in_hse06_ev": -0.29, "bonds_of_the_added_Pt": "O at 1.97, O at 2.05 Å", "atoms_with_most_spin": [{"atom": "Ti97", "spin": 0.74, "from_the_added_atom_angstrom": 3.6, "bonds": "O at 1.92, O at 1.96, O at 1.99, O at 2.04, O at 2.06, O at 2.17 Å"}], "unpaired_electrons_tried_in_either_method": [1], "starts": {"HSE06": 3, "r²SCAN": 13}, "largest_force_ev_per_angstrom": 0.045, "relaxed_positions_of_atoms_that_moved_over_0.15_angstrom": {"O8": [8.8, 2.8, 4.88], "O11": [2.52, 9.88, 7.55], "O19": [2.85, 0.31, 3.97], "O20": [3.93, 2.94, 7.37], "O27": [0.4, 3.71, 5.68], "O31": [6.74, 2.72, 6.75], "O33": [5.78, 4.29, 8.35], "O38": [6.07, 7.73, 3.75], "O43": [7.82, 2.37, 9.53], "O46": [5.53, 0.64, 8.52], "O48": [0.55, 8.43, 7.35], "O54": [2.27, 7.25, 5.78], "O66": [4.19, 0.18, 6.37], "Ti75": [3.25, 1.32, 5.35], "Ti78": [0.68, 7.33, 4.66], "Ti84": [3.97, 7.09, 5.19], "Ti102": [5.48, 2.46, 8.08], "Ti103": [2.2, 8.02, 7.7], "Pt109": [1.48, 4.76, 7.07]}}]}